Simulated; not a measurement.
{"formula": "PdPt2Al2", "space_group": "P4/mbm", "property": "relaxed structure and formation energy", "method": {"name": "r²SCAN", "program": "our DFT code", "known_error": "On alloys and other crystals with few anions or none in our tests, it missed measured formation enthalpies by 0.05 eV per atom and volumes by 1.5% on average. Its competing phases and elements may have used any of our builds. Put on one zero, their energies agreed within 0.13 meV per atom in nine of ten, but about one magnetic run in fifty ended in another state."}, "notes": ["A learned potential took the relaxation's first steps, and DFT finished it. No distortion of lower symmetry was looked for, except any that an order of spins or orbitals brings, so the crystal may be unstable against one.", "The values with spin–orbit coupling rest on a further run, with no atom moved. All the others leave it out. In our tests on six compounds, our DFT code and VASP differed by 0.01 eV per atom on average in the coupling's effect on the formation energy.", "The hull is built from a list of measured and predicted phases of these elements, in the same method. Most of those were relaxed by a learned potential and then loosely by DFT, which in a few left the potential's cell as it was.", "In our tests the cohesive energies of 22 transition metals missed by 0.4 eV per atom on average, and a compound carries its elements' errors in proportion.", "The states at the Fermi level are averaged over about 0.1 eV.", "The formation energy is relative to fcc Pd (ferromagnetic in r²SCAN, unlike the real metal; the moments lower that metal by about 10 meV per Pd atom), fcc Pt and fcc Al.", "Our list of phases has no other structure of this formula, so none was compared."], "caution": "Some of these results are doubtful; see the notes after them.", "structure": {"cell": {"a": 7.326, "c": 2.79}, "sites": [["Pd", "2a", 0, 0, 0], ["Pt", "4g", 0.1381, 0.6381, 0], ["Al", "4h", 0.3393, 0.8393, 0.5]], "relaxed_in": "r²SCAN", "before_relaxation": {"source": "a calculated one from the Alexandria database", "space_group": "P4/mbm", "cell": {"a": 7.379, "c": 2.811}, "sites": [["Pd", "2a", 0, 0, 0], ["Pt", "4g", 0.1373, 0.6373, 0], ["Al", "4h", 0.338, 0.838, 0.5]]}}, "values": {"formation_energy_eV_per_atom": -0.915, "energy_above_hull_meV_per_atom": 68, "cohesive_energy_eV_per_atom": 5.44, "band_gap_eV": 0.0, "states_at_fermi_level_per_eV_per_atom": 0.26, "unenhanced_sommerfeld_coefficient_mJ_per_K2_per_mol_of_atoms": 0.62, "density_g_per_cm3": 12.21, "volume_Å3_per_atom": 14.98, "magnetic_order": "none", "formation_energy_with_spin_orbit_eV_per_atom": -0.895, "band_gap_with_spin_orbit_eV": 0.0, "states_at_fermi_level_with_spin_orbit_per_eV_per_atom": 0.26, "dimensions_of_bonding": 3, "is_polar": false, "nearest_neighbours_Å": {"Pt–Al": 2.51, "Pd–Pd": 2.79}, "neighbours": {"Pd": "2 Pd at 2.79 Å, 4 Pt at 2.84 Å and 8 Al at 3.08 Å", "Pt": "6 Al (2 at 2.51 and 4 at 2.60 Å), 3 Pt (2 at 2.79 and 1 at 2.86 Å) and 2 Pd at 2.84 Å", "Al": "6 Pt (2 at 2.51 and 4 at 2.60 Å), 2 Al at 2.79 Å and 4 Pd at 3.08 Å"}, "lowest_mixture_of_other_formulas": [{"formula": "PdPtAl", "space_group": "Pnma", "share_of_atoms": 0.6, "formation_energy_eV_per_atom": -0.899, "structure_is_from": "our own calculations"}, {"formula": "PtAl", "space_group": "P2_13", "share_of_atoms": 0.4, "formation_energy_eV_per_atom": -1.11, "structure_is_from": "the Materials Project"}], "energy_above_that_mixture_meV_per_atom": 68}, "notes_on_the_results": {"notes": ["In a separate calculation of its elastic constants at 0 K, a strain lowered the structure's energy, so it came out mechanically unstable. These values are for it undistorted.", "No lower state came from starting with parallel or opposed spins."]}, "run_times": {"relaxation_and_ground_state": ["The learned potential PET-MAD, first guess at the structure, which DFT may not use (10 atoms): 11 s on 4 vCPUs (AMD EPYC).", "Our DFT code, r²SCAN single point, 8 runs (10 atoms): from 12 s (224 k-points, light settings) to 22 s (576 k-points) on 4 vCPUs (Intel Xeon), summing to 2.2 min.", "Our DFT code, r²SCAN single point, 3 runs (20 atoms, spin-polarised, light settings): from 7 s (128 k-points) to 9 s (112 k-points) on 16 vCPUs, summing to 24 s.", "Our DFT code, r²SCAN relaxation (10 atoms, 252 k-points, 5 steps): 25 s on 4 vCPUs (Intel Xeon).", "Our DFT code, r²SCAN relaxation (10 atoms, 576 k-points, 4 steps): 6 s on 16 vCPUs (AMD EPYC).", "Our DFT code, r²SCAN single point with band energies (10 atoms, 288 k-points, bands at 168 k-points): 10 s on 16 vCPUs (Intel Xeon).", "Our DFT code, r²SCAN single point with density of states (10 atoms, 162 k-points, 1,296-point k-mesh for the density of states): 33 s on 4 vCPUs (Intel Xeon).", "Our DFT code, r²SCAN+SOC single point with density of states (10 atoms, 162 k-points, 1,296-point k-mesh for the density of states): 18 s on 16 vCPUs (AMD EPYC).", "Together these used 29 vCPU-minutes."]}}